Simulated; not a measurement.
{"formula": "LaMn3Ti4O12", "space_group": "Im-3", "property": "magnetic ground state among collinear orders", "method": {"name": "r²SCAN+U (U = 1.7 eV on Mn and 1.4 eV on Ti)", "program": "dft", "known_error": "On oxides and halides with a U in our tests, it told rightly whether a magnet has a net moment or is an antiferromagnet in 158 of 184, missed measured ordered moments by 0.3 μB on average, and gave an order to 10 of 11 that really have none. Its competing phases and elements may have used any of our builds. Put on one zero, their energies agreed within 0.13 meV per atom in nine of ten, but about one magnetic run in fifty ended in another state."}, "notes": ["The moments are spins alone, and a site's is that within a sphere whose radius is about 0.4 of its atom's shortest bond.", "The polarisation is averaged over about 0.1 eV."], "caution": "Some of these results are doubtful; see the notes after them.", "structure": {"cell": {"a": 7.589}, "sites": [["La", "2a", 0, 0, 0], ["Mn", "6b", 0, 0.5, 0.5], ["Ti", "8c", 0.25, 0.25, 0.25], ["O", "24g", 0, 0.1896, 0.2951]], "relaxed_in": "r²SCAN+U (U = 1.7 eV on Mn and 1.4 eV on Ti)", "starting_structure": "a calculated one from the Materials Project"}, "values": {"magnetic_order": "ferromagnetic", "kind_of_order_is_decided_in_this_method": false, "net_moment_μB_per_formula_unit": 16.0, "magnetisation_T": 0.85, "site_moments_μB": {"Mn": 4.17, "Ti": 0.24}, "spin_polarisation_at_fermi_level_percent": 99, "whole_band_gap_of_the_insulating_spin_eV": 3.63, "list_of_orders": [{"order": "parallel spins", "energy_meV_per_magnetic_atom": 0}, {"order": "spins opposed in 2/3 of the Mn–Mn pairs at 3.79 Å", "energy_meV_per_magnetic_atom": 0.2}, {"order": "spins opposed in 1/3 of the Mn–Mn pairs at 3.79 Å", "energy_meV_per_magnetic_atom": 1.2}, {"order": "spins opposed in all of the Mn–Mn pairs at 3.79 Å", "energy_meV_per_magnetic_atom": 7.3}]}, "ground_state": {"method": "r²SCAN+U", "program": "dft", "energy_above_hull_meV_per_atom": 31}, "notes_on_the_results": {"notes": ["By their coarse meshes of k-points, the list's energies can be several meV off.", "The lowest calculated mixture of competing phases rests on the fitted energy of Mn, with which that metal's compounds are usually off by 0.1 eV for each of its atoms, and seldom by over 0.3. Alloys and other metal-rich compounds of Mn are left out in r²SCAN+U, and one of them might lower the mixture.", "The magnetic order is undecided, since the lowest states are too close to rank with confidence. One of them has a net moment of 6.0 μB per formula unit, and the values are for another. The pairs that O bridges at over 140° are Ti–O–Ti at 3.79 Å (146°).", "This is the lowest state found from four collinear starts. The list's distances and energies, per Mn, are from rougher runs with fewer k-points, on the structure relaxed from parallel spins. With the full k-points, and relaxed only where that promised a gain, the best other state lies 0.1 meV per Mn higher.", "The electrons with a U may settle in several states, and this is the lowest that a search found in this cell.", "The ground state's Fermi level lies about 0.8 eV above a gap of about 0.8 eV, with 1 electron between them for every 20 atoms. It is a half-metal, with its gap in the minority spin.", "The crystal comes out as a metal with its U, which suits insulators: a U favours moments, and an order of charges or orbitals that would open a gap can be missed."]}}